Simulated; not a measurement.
{"subject": "Segregation of Ar to the coincidence interface of Cu(111) with Ru(0001)", "series": ["Guests at the coincidence interface of Cu(111) with Ru(0001), in which the guest changes", "Ar at the interfaces of Cu (fcc), in which the other material or the faces that meet changes"], "method": "Plane-wave PAW r²SCAN, at a cutoff of 450 eV, with no spin–orbit coupling, zero-point energy or entropy. The periodic cell has 139 sites and one guest for every 0.72 nm² of the interface, 9.1 Å from its images. Its size is fixed, and its second interface, whose atoms are held, is 14.7 Å away across the Cu. The learned potential PET-MAD proposed forms at the interface from 68 starts. r²SCAN relaxed 8 of those forms, mostly the likeliest to be lowest. The perfect crystal, in a cell of 108 sites, was searched likewise. The starts had the guest both on sites and in holes, and an atom that it replaces goes to the perfect crystal. A guest beside a vacancy wasn't tried, and a large one may lie lower there. Nor was it tried on the sites of the Ru or inside that, where it may lie lower. Relaxations ran to 0.015 eV/Å, looser than the program's default, on 6 k-points with a Gaussian smearing of 0.25 eV. Each energy is a single point on 35 k-points, at a smearing of 0.15 eV, with a search for lower electronic states, extrapolated to no smearing. In those the program solves a few k-points and interpolates to the rest, which isn't its default, and the search's trials take a coarser mesh. The other cells' meshes are about as dense. The other methods are such single points on r²SCAN's lowest structures, scaled to their own volume of Cu: PBEsol (360 eV, lengths × 0.9964) and RPBE (360 eV, lengths × 1.0269). Neighbours are an element's atoms up to 1.25 times as far as its nearest. A segregation energy is a form's energy less that of the guest's lowest form in the perfect crystal, so a negative one means that the interface binds it. Whether the guest would dissolve or precipitate isn't tested.", "known_errors": "In our tests on 6 cases at interfaces, twice the area moved the lowest segregation energy by 0.04 eV on average (8% of the mean size, and at most 0.11 eV), and the change in the work of separation by 0.07 eV on average (8% of the mean size, and at most 0.18 eV). Harder searches on other potentials found a form over 0.05 eV lower, in the bulk or at the interface, in none of 20 random cases, and on the faces in 4 of 20. None of those tests had a compound wire or SiO2. ", "lab_check": "Too few measurements could be compared to pass or fail our segregation energies at interfaces. Against the only one, a loosely measured enthalpy at Al's interface with Al₂O₃, r²SCAN bound the guest too weakly, by 57% of the measured size.", "clean_interface": {"method": "r²SCAN", "surface_cells_of_wire_and_partner": [13, 12], "angle_between_their_shortest_lattice_vectors_deg": 16.1, "wire_strain_percent": 0, "partner_principal_strains_percent": [-2.7, -2.7], "wire_thickness_A": 14.7, "partner_thickness_A": 8.7, "wire_atoms_in_a_full_layer": 13, "wire_atoms_added_at_the_interface": 0, "wires_outer_layers": [{"atoms": 13, "spacing_from_the_partners_first_layer_A": 2.29}], "pairs_across_the_interface": {"Cu-Ru": {"shortest_A": 2.47, "within_3.34_A": {"pairs_per_nm2": 58.4, "mean_A": 2.85}}}, "work_of_separation_J_m2": 3.27, "work_of_parting_one_layer_within_the_wire_J_m2": 3.22, "found_by": "learned potentials' searches over translations and the number of the wire's atoms, with the lowest forms relaxed in r²SCAN. The orientation and termination were chosen, and the interface was kept sharp."}, "in_the_perfect_crystal": [{"form": "in place of Cu", "r²SCAN": {"site_without_the_guest": {"neighbours": "12 Cu at a mean 2.53 Å", "Voronoi_volume_A3": 11.4}, "guest_to_neighbours_A": {"Cu": [2.67, 2.67, 2.67, 2.67, 2.67, 2.67, 2.67, 2.67, 2.67, 2.67, 2.67, 2.67]}, "guest_Voronoi_volume_A3": 13.5, "largest_move_of_the_host_A": 0.14, "guest_Bader_charge_e": -0.15}}], "at_the_interface": [{"form": "in place of Cu, 1.2 Å from the plane (the roomiest site)", "such_places_per_nm2": 4.17, "r²SCAN": {"site_without_the_guest": {"neighbours": "9 Cu at a mean 2.52 Å and 1 Ru at a mean 2.47 Å", "Voronoi_volume_A3": 12.2}, "guest_off_that_site_A": 0.38, "guest_to_neighbours_A": {"Ru": [2.42], "Cu": [2.66, 2.66, 2.68, 2.68, 2.69, 2.69, 2.7, 2.7, 2.7]}, "guest_Voronoi_volume_A3": 14.3, "largest_move_of_the_host_A": 0.44, "guest_Bader_charge_e": -0.14, "segregation_energy_eV": -0.54}}, {"form": "in place of Cu, 1.1 Å from the plane", "such_places_per_nm2": 4.17, "r²SCAN": {"site_without_the_guest": {"neighbours": "9 Cu at a mean 2.53 Å and 3 Ru at a mean 2.80 Å", "Voronoi_volume_A3": 12.2}, "guest_off_that_site_A": 0.56, "guest_to_neighbours_A": {"Ru": [2.45], "Cu": [2.6, 2.65, 2.67, 2.68, 2.68, 2.69, 2.71, 2.72, 2.74]}, "guest_Voronoi_volume_A3": 14.3, "largest_move_of_the_host_A": 0.7, "guest_Bader_charge_e": -0.14, "segregation_energy_eV": -0.29}}, {"form": "in place of Cu, 1.2 Å from the plane", "such_places_per_nm2": 4.17, "r²SCAN": {"site_without_the_guest": {"neighbours": "9 Cu at a mean 2.54 Å and 3 Ru at a mean 2.81 Å", "Voronoi_volume_A3": 12.2}, "guest_off_that_site_A": 0.64, "guest_to_neighbours_A": {"Ru": [2.46], "Cu": [2.63, 2.64, 2.67, 2.67, 2.67, 2.67, 2.7, 2.71, 2.73]}, "guest_Voronoi_volume_A3": 14.2, "largest_move_of_the_host_A": 0.86, "guest_Bader_charge_e": -0.14, "segregation_energy_eV": -0.05}}, {"form": "in place of Cu, 1.1 Å from the plane", "such_places_per_nm2": 4.17, "r²SCAN": {"site_without_the_guest": {"neighbours": "9 Cu at a mean 2.54 Å and 3 Ru at a mean 2.73 Å", "Voronoi_volume_A3": 12.2}, "guest_off_that_site_A": 0.55, "guest_to_neighbours_A": {"Ru": [2.49], "Cu": [2.58, 2.63, 2.65, 2.65, 2.7, 2.7, 2.71, 2.73, 2.74]}, "guest_Voronoi_volume_A3": 14.2, "largest_move_of_the_host_A": 0.66, "guest_Bader_charge_e": -0.14, "segregation_energy_eV": -0.05}}, {"form": "in place of Cu, 3.2 Å from the plane", "such_places_per_nm2": 4.17, "r²SCAN": {"site_without_the_guest": {"neighbours": "12 Cu at a mean 2.54 Å", "Voronoi_volume_A3": 11.5}, "guest_to_neighbours_A": {"Cu": [2.6, 2.64, 2.65, 2.65, 2.66, 2.66, 2.66, 2.69, 2.72, 2.72, 2.74, 2.75]}, "guest_Voronoi_volume_A3": 13.5, "largest_move_of_the_host_A": 0.28, "guest_Bader_charge_e": -0.15, "segregation_energy_eV": 0.02}}, {"form": "in place of Cu, 3.2 Å from the plane", "such_places_per_nm2": 4.17, "r²SCAN": {"site_without_the_guest": {"neighbours": "12 Cu at a mean 2.53 Å", "Voronoi_volume_A3": 11.4}, "guest_to_neighbours_A": {"Cu": [2.56, 2.61, 2.65, 2.65, 2.65, 2.67, 2.69, 2.69, 2.7, 2.72, 2.74, 2.76]}, "guest_Voronoi_volume_A3": 13.5, "largest_move_of_the_host_A": 0.38, "guest_Bader_charge_e": -0.15, "segregation_energy_eV": 0.04}}, {"form": "in place of Cu, 3.3 Å from the plane (the tightest site)", "such_places_per_nm2": 1.39, "r²SCAN": {"site_without_the_guest": {"neighbours": "12 Cu at a mean 2.52 Å", "Voronoi_volume_A3": 11.3}, "guest_to_neighbours_A": {"Cu": [2.64, 2.64, 2.64, 2.65, 2.65, 2.65, 2.65, 2.66, 2.67, 2.68, 2.68, 2.68]}, "guest_Voronoi_volume_A3": 13.3, "largest_move_of_the_host_A": 0.17, "guest_Bader_charge_e": -0.15, "segregation_energy_eV": 0.15}}], "lowest_form": {"segregation_energy_eV": {"r²SCAN": -0.54, "PBEsol": -0.51, "RPBE": -0.48}, "agreement": "The methods agree on the sign. In r²SCAN, PBEsol and RPBE the interface binds the guest. They span 0.06 eV, or 11% of the largest."}, "cohesion": {"method": "The cell is parted between its two materials by 13 Å of vacuum, with a dipole correction, and relaxed. The change in the work of separation is the guest's energy on the faces less that in its lowest form at the interface (Rice and Wang's measure), so a positive one strengthens it and a negative one embrittles it. This is ideal brittle parting, with no plasticity, and it matters only as far as the guest gathers there. r²SCAN relaxed 6 of the potential's forms on the faces. The two materials stay joined at the cell's second interface.", "lab_check": "This sort missed its lab check, of the sign of a guest's effect on adhesion. With the guest in the lowest form that counted on either face, r²SCAN (in some cases r²SCAN+rVV10) had the right sign in 12 of 13 cases where it lowers a measured adhesion, and in 6 of 11 where it raises one (3 of 11 before we found values on oxides' faces unsound, and stopped counting them). With the guest kept on the wire's face those were 9 of 13 and 9 of 11. Most of the measurements are loose, and a bare face can be far more reactive than a real one.", "doubts": ["Some of these results are doubtful; see the notes after them."], "with_the_guest_on_the_face_of_the_wire": {"form": "added, 3.6 Å beyond the outermost plane of the face of Cu", "r²SCAN": {"guest_to_neighbours_A": {"Cu": [3.63, 4.37, 4.38, 4.41, 4.44, 4.46, 4.48]}, "largest_move_of_the_host_A": 0.03, "guest_Bader_charge_e": -0.02, "change_in_work_function_eV": -0.05, "segregation_energy_eV": -6.03}, "change_in_work_of_separation_eV_per_guest": {"r²SCAN": -5.49, "PBEsol": -5.33, "RPBE": -5.29}, "at_this_coverage": {"r²SCAN": {"J_m2": -1.22, "percent_of_the_clean_work": -37.4}}, "agreement": "The methods agree on the sign. In r²SCAN, PBEsol and RPBE it lowers the work of separation of the interface. They span 0.20 eV, or 4% of the largest."}, "with_the_guest_on_the_face_of_the_other_material": {"form": "added, 3.8 Å beyond the outermost plane of the face of Ru", "r²SCAN": {"guest_to_neighbours_A": {"Ru": [3.78, 4.54, 4.55, 4.6, 4.61, 4.67, 4.67]}, "largest_move_of_the_host_A": 0.03, "guest_Bader_charge_e": -0.02, "change_in_work_function_eV": -0.07, "segregation_energy_eV": -6.03}, "change_in_work_of_separation_eV_per_guest": {"r²SCAN": -5.49, "PBEsol": -5.33, "RPBE": -5.29}, "at_this_coverage": {"r²SCAN": {"J_m2": -1.22, "percent_of_the_clean_work": -37.4}}, "agreement": "The methods agree on the sign. In r²SCAN, PBEsol and RPBE it lowers the work of this parting, which isn't the easiest. They span 0.20 eV, or 4% of the largest."}, "notes_on_the_results": {"doubts": ["The clean Cu parts more easily within itself, so this isn't where the joint would break, and its own atoms may also gain by staying on the other face."]}}, "structure": {"about": "The lowest form at the interface, relaxed in r²SCAN, in Å, from the guest outwards. The interface is normal to z.", "cell": [[8.849, 2.189, 0.0], [-6.32, 6.568, 0.0], [0.0, 0.0, 23.36]], "atoms": "Ar 0.00 0.00 0.00; Ru -0.10 0.13 2.42; Cu -1.45 2.23 -0.05; Cu -1.32 0.71 -2.20; Cu 2.68 0.13 -0.05; Cu 1.23 2.38 -0.07; Cu 1.34 0.73 -2.21; Cu -2.69 -0.12 -0.01; Cu -1.26 -2.38 0.01; Cu 1.43 -2.29 -0.02; Cu 0.03 -1.60 -2.18; Ru 0.50 -2.45 2.32; Ru 2.43 -0.66 2.32; Ru -2.03 -1.67 2.31; Ru 1.84 1.93 2.31; Cu -0.03 2.87 -2.10; Cu -2.48 -1.53 -2.07; Ru -2.62 0.89 2.29; Cu 2.55 -1.47 -2.08; Ru -0.68 2.70 2.30; Cu 3.79 -2.11 0.04; Cu -3.80 2.10 0.05; Cu -3.78 0.69 -2.08; Cu 2.55 2.88 -2.09; Cu -2.56 2.91 -2.09; Cu 0.02 1.39 -4.18; Cu -1.23 -0.82 -4.16; Cu 1.28 -3.71 -2.07; Cu 1.29 -0.81 -4.17; Cu 3.86 0.71 -2.09; Cu -1.26 -3.75 -2.06; Ru 0.96 -0.98 4.43; Ru -1.59 -0.23 4.43; Ru 0.33 1.61 4.42; Ru 3.06 -3.17 2.29; Ru -1.34 -4.24 2.30; Cu -2.52 1.41 -4.19; Cu 5.11 -0.03 0.05; Cu 2.60 1.39 -4.19; Cu -5.15 0.07 0.03; Cu 0.02 -3.04 -4.17; Ru -4.52 -0.98 2.29; Ru -0.96 -2.78 4.43; Ru 2.85 0.85 4.41; Ru -2.20 2.33 4.42; Cu 1.29 3.55 -4.15; Cu -1.25 3.58 -4.15; Cu -3.73 -0.80 -4.14; Ru 4.96 -1.35 2.32; Cu 5.07 -1.50 -2.06; Cu -2.50 -3.01 -4.13; Cu 3.83 -0.80 -4.14; Cu 2.54 -2.98 -4.15; Ru -5.14 1.58 2.29; Ru 1.58 -3.52 4.42; Ru 3.48 -1.70 4.44; Ru -3.47 -2.06 4.44; Ru -4.10 0.50 4.42; Cu 0.04 -0.11 -6.22; Ru -0.10 0.14 6.56; Cu 6.21 -2.24 0.06; Cu -5.02 1.38 -4.15; Cu -6.28 2.23 0.04; Cu -1.22 2.09 -6.22; Cu 1.32 2.07 -6.22; Cu -2.47 -0.10 -6.21; Cu -1.22 -2.30 -6.20; Cu 2.57 -0.12 -6.21; Cu 1.30 -2.31 -6.21; Ru 2.42 -0.58 6.56; Ru 0.52 -2.42 6.58; Ru 1.79 1.96 6.56; Ru -2.00 -1.68 6.60; Ru -2.63 0.88 6.59; Ru -0.74 2.70 6.59; Cu -3.75 2.09 -6.23; Cu 3.83 -2.30 -6.20; Ru 6.01 -2.41 4.44; Ru 3.05 -3.14 6.58; Ru -1.38 -4.24 6.59; Cu -4.99 -0.11 -6.22; Cu 5.11 -0.11 -6.19; Ru -4.53 -0.95 6.58; Ru -6.64 1.23 4.42; Ru 4.94 -1.31 6.60; Cu -1.20 0.61 -8.27; Cu 1.33 0.59 -8.28; Cu 0.05 -1.60 -8.27; Ru -5.17 1.60 6.58; Cu 0.07 2.78 -8.26; Cu -2.47 -1.59 -8.24; Ru 0.96 -0.96 8.68; Cu 2.56 -1.61 -8.27; Ru -1.56 -0.22 8.69; Ru 0.28 1.60 8.68; Cu -6.27 2.06 -6.21; Cu -2.47 2.79 -8.28; Cu 2.61 2.76 -8.27; Cu -3.72 0.59 -8.28; Cu 3.85 0.57 -8.26; Cu -1.20 -3.80 -8.24; Ru -0.93 -2.81 8.68; Cu 6.36 -2.30 -6.19; Ru 2.83 0.91 8.68; Ru -2.25 2.35 8.70; Ru 3.46 -1.64 8.69; Ru 1.57 -3.52 8.70; Ru -3.46 -2.00 8.68; Ru 2.17 3.41 8.69; Ru -4.10 0.53 8.70; Cu 5.11 -1.61 -8.24; Cu -5.00 2.77 -8.28; Cu -1.21 -0.85 -10.30; Cu 0.10 1.30 -10.34; Cu 1.31 -0.90 -10.34; Cu -2.45 1.31 -10.36; Cu 2.61 1.26 -10.34; Cu 0.07 -3.08 -10.31; Ru 5.94 -2.40 8.68; Cu -1.17 3.47 -10.31; Cu 0.04 -0.16 10.94; Cu 1.39 3.46 -10.29; Cu -2.45 -3.09 -10.25; Cu -3.73 -0.92 -10.31; Cu 3.83 -0.94 -10.29; Cu 2.58 -3.10 -10.35; Cu -1.10 1.96 10.96; Cu 1.43 2.00 10.94; Cu 2.61 -0.29 10.94; Cu -2.57 -0.22 10.98; Cu 1.34 -2.34 10.96; Cu -1.25 -2.29 11.08; Cu -4.96 1.27 -10.35; Cu -3.70 1.98 10.92; Cu 3.96 -2.52 10.98; Cu -5.01 -0.26 10.96; Cu 5.10 -0.34 11.08; Cu -6.16 2.10 10.98; Cu 6.55 -2.39 11.08"}, "run_times": ["relaxations with the learned potential PET-MAD, which propose the guest's sites, 3 runs (108 to 139 atoms): 138 to 407 s each on 16 vCPUs (AMD EPYC).", "r²SCAN relaxation, 19 runs (108 to 140 atoms): 95 to 852 s each on 8 vCPUs (AMD EPYC, Intel Xeon).", "r²SCAN single point, with a search for lower electronic states, in the DFT code, 10 runs (108 to 139 atoms): 354 to 4,439 s each on 16 vCPUs (AMD EPYC, AMD EPYC 9755, Intel Xeon).", "PBEsol stresses of the perfect crystal, for its lattice, in the DFT code (1 atoms): 4 s on 16 vCPUs (AMD EPYC).", "PBEsol single point, with a search for lower electronic states, in the DFT code, 2 runs (108 atoms): 319 to 572 s each on 8 vCPUs (AMD EPYC, AMD EPYC 9755).", "RPBE stresses of the perfect crystal, for its lattice, in the DFT code (1 atoms): 5 s on 16 vCPUs (AMD EPYC).", "RPBE single point, with a search for lower electronic states, in the DFT code, 2 runs (108 atoms): 466 to 869 s each on 8 vCPUs (AMD EPYC, Intel Xeon).", "PBEsol single point, with a search for lower electronic states, in the DFT code (139 atoms): 625 s on 16 vCPUs (Intel Xeon).", "PBEsol single point, with a search for lower electronic states, in the DFT code, 4 runs (139 to 140 atoms): 26 to 38 s each on one H100.", "RPBE single point, with a search for lower electronic states, in the DFT code (139 atoms): 453 s on 16 vCPUs (AMD EPYC).", "RPBE single point, with a search for lower electronic states, in the DFT code, 2 runs (139 atoms): 28 to 43 s each on one H200.", "r²SCAN relaxation, 5 runs (139 to 140 atoms): 401 to 1,332 s each on 16 vCPUs (AMD EPYC, Intel Xeon).", "r²SCAN relaxation, 2 runs (139 atoms): 13 to 33 s each on one H100.", "r²SCAN single point, with a search for lower electronic states, in the DFT code, 4 runs (139 to 140 atoms): 81 to 87 s each on one H100.", "PBEsol single point, with a search for lower electronic states, in the DFT code (139 atoms): 40 s on one H200.", "RPBE single point, with a search for lower electronic states, in the DFT code, 3 runs (139 to 140 atoms): 36 to 38 s each on one H100."]}